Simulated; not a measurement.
{"formula": "Sc2TiAl3", "space_group": "Imma", "property": "altermagnetism and spin splitting", "method": {"name": "r²SCAN", "program": "dft", "known_error": "Its classing of a given order agreed with a second analysis for all 137 antiferromagnets in our tests, so it is as sure as the calculated order and structure."}, "notes": ["The remaining notes are on the crystal's structure and ground state.", "r²SCAN can give a metal moments that are too large, or that the real one lacks, and can choose the wrong order."], "structure": {"cell": {"a": 4.769, "b": 6.383, "c": 14.336}, "sites": [["Sc", "4e", 0, 0.25, 0.1687], ["Sc", "4e", 0, 0.25, 0.4949], ["Ti", "4e", 0, 0.25, 0.8382], ["Al", "4a", 0, 0, 0], ["Al", "8h", 0, 0.0282, 0.6705]], "relaxed_in": "r²SCAN", "starting_structure": "a calculated one from the Alexandria database"}, "values": {"is_altermagnet": false, "largest_spin_moment_within_a_sphere_μB": 0.8}, "ground_state": {"method": "r²SCAN", "program": "dft", "energy_above_hull_meV_per_atom": 69, "magnetic_order": "antiferromagnetic"}, "notes_on_the_results": {"notes": ["In the calculated order, spins are parallel out to 4.77 Å, and opposed in half of the Ti–Ti pairs at 5.63 Å and in all at 6.38 Å. The real crystal's pattern can be another.", "It isn't an altermagnet, since a translation takes one spin's atoms to the other's, which makes the two spins' bands the same at every k-point. None of the orders that were searched is one."]}}